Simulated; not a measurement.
{"formula": "RhTi6N4", "space_group": "Cmcm", "property": "plasma frequency and Fermi velocity", "method": {"name": "r²SCAN", "program": "The DFT code and BoltzTraP2 26.3.1", "known_error": "In our tests on 28 metals, its plasma frequencies missed the measured ones by 13% in the median and were mostly too high, most of all in the magnets Fe and FeSn, at 1.7 and 2.6 times the measured."}, "notes": ["BoltzTraP2 interpolated the bands from 1104 irreducible k-points. The sums over the Fermi surface are at 300 K, without spin–orbit coupling. The plasma frequency is Drude's, unscreened. All electrons are taken to have one mean free path λ, which isn't calculated. Correlations that make electrons heavier are left out."], "structure": {"cell": {"a": 3.01, "b": 10.268, "c": 16.006}, "sites": [["Rh", "4c", 0, 0.1656, 0.25], ["Ti", "4a", 0, 0, 0], ["Ti", "4c", 0, 0.8566, 0.25], ["Ti", "8f", 0, 0.2778, 0.0784], ["Ti", "8f", 0, 0.4618, 0.6488], ["N", "8f", 0, 0.0929, 0.62], ["N", "8f", 0, 0.3626, 0.5392]], "relaxed_in": "r²SCAN", "starting_structure": "a calculated one from the Alexandria database"}, "values": {"plasma_frequency_eV": 3.11, "rms_fermi_velocity_1e5_m_per_s": 2.85, "resistivity_times_mean_free_path_1e-16_ohm_m2": 15.8, "lowest_plasma_frequency_eV": 2.56, "highest_plasma_frequency_eV": 3.62, "resistivity_times_mean_free_path_along_best_axis_1e-16_ohm_m2": 12.8, "resistivity_times_mean_free_path_along_worst_axis_1e-16_ohm_m2": 20.8}, "ground_state": {"method": "r²SCAN", "program": "dft", "energy_above_hull_meV_per_atom": 28, "magnetic_order": "none"}, "notes_on_the_results": {"notes": ["The plasma frequency is 3.62 eV along a, 3.07 along b and 2.56 along c, with a root mean square of 3.11. On their own k-mesh, these sums have 0.51 states per eV and atom at the Fermi level.", "The resistivity times λ is 12.8 × 10⁻¹⁶ Ω m² along a, 15.8 along b and 20.8 along c, with a harmonic mean of 15.8."]}, "run_times": {"this_property": ["r²SCAN single point with band energies, 7 runs (22 atoms, 216 k-points): from 29 s (bands at 72 k-points) to 87 s (bands at 1,104 k-points) on 16 vCPUs, summing to 5.8 min.", "BoltzTraP2, band interpolation and Boltzmann transport, 4 runs (22 atoms): from 2 s (11 bands, 72 irreducible k-points) to 8 s (12 bands, 1,104 irreducible k-points) on 4 vCPUs (AMD EPYC), summing to 18 s.", "Together these used 94 vCPU-minutes."]}}